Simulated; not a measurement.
{"formula": "SrLu2Se4", "space_group": "Pnma", "property": "Bader charges", "method": {"name": "r²SCAN+rVV10, with Bader's analysis of the density", "program": "our DFT code", "known_error": "In our tests on over 100 crystals, our DFT code's and VASP's mean charges of an element differed by 0.01 e in the median, and by about 0.3 e at most, in perchlorates, where our DFT code's match a calculation with all the electrons."}, "notes": ["A Bader charge is not an oxidation state: in a salt it's usually smaller, and in an alloy it also counts how the atoms share the space.", "Our own script averages the atoms' charges, and gives any maximum of the density on a bond between two like atoms of a non-metal or metalloid to those atoms.", "The remaining notes are on the crystal's structure and ground state.", "The gap in r²SCAN+rVV10 is typically 20 to 30% too narrow, by our tests."], "values": {"mean_charges_e": {"Sr": 1.53, "Lu": 1.93, "Se": -1.34}, "mean_basin_volumes_Å3": {"Sr": 19.2, "Lu": 14.5, "Se": 33.9}}, "structure": {"cell": {"a": 12.409, "b": 4.047, "c": 14.651}, "sites": [["Sr", "4c", 0.2394, 0.25, 0.1667], ["Lu", "4c", 0.0601, 0.25, 0.3894], ["Lu", "4c", 0.0832, 0.25, 0.9027], ["Se", "4c", 0.0912, 0.25, 0.5762], ["Se", "4c", 0.2957, 0.25, 0.8331], ["Se", "4c", 0.3724, 0.25, 0.5302], ["Se", "4c", 0.4718, 0.25, 0.2844]], "relaxed_in": "r²SCAN+rVV10", "starting_structure": "a calculated one from the Materials Project"}, "ground_state": {"method": "r²SCAN+rVV10", "program": "our DFT code", "energy_above_hull_meV_per_atom": 0, "magnetic_order": "none"}, "run_times": {"this_property": ["Our DFT code, r²SCAN+rVV10 single point with Bader charges (28 atoms, 81 k-points): 46 s on 16 vCPUs (AMD EPYC)."]}}